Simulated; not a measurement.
{"fragment": "Hf(CpH)(NH2)Cl2", "formula": "HfC5H8NCl2", "abbreviations": {"CpH": "cyclopentadiene, C5H6"}, "face": "HfN(100)", "about": "Part of a network of reactions for the thermal atomic layer deposition of HfN on itself. The slab was cut from the crystal at rev-vdW-DF2's lattice (a = 4.529 Å), and is 6.9 Å thick, with its lowest 50% of atoms held and Hf and N outermost. In rev-vdW-DF2 it had the lowest surface energy of 6 endings with the film's own formula, of 6 low-index faces that aren't polar, each in its smallest cell. In rev-vdW-DF2's tests of this slab with Cl, CO and an adatom, a finer k-mesh than the energies' moved an energy of adsorption by up to 0.02 eV (1.1%), a wider cell (where the site was the same) by 0.01 eV (0.6%), and more held layers by 0.07 eV (3.0%), where the percentages are of those energies' mean size. Its low work function can bring the program's warning of density in the vacuum, but 7.5 Å more vacuum moved the energies of NH₃, NH₂ and Br by at most 0.001 eV (0.1% of their binding). Vibrations are taken on a rigid slab, so by the reduced mass the stretch of a bond to one of its N, other than H's, can be a quarter or more too low.", "method": "Plane-wave PAW DFT. rev-vdW-DF2 made the structures and vibrations, from starts that learned potentials proposed, and r²SCAN+rVV10, optB88-vdW and RPBE are single points on those structures. optB88-vdW is close kin to rev-vdW-DF2, so their agreement shows little, and RPBE has no dispersion, so it binds large fragments too weakly. A star marks what is adsorbed. Each fragment is alone in its cell on a clean face, where a film that grows is crowded and rough. Energies are electronic, with no zero-point energy unless they say so. The slab is Hf40N40, with its lowest 40 atoms held, in a cell of 1.03 nm² by 25 Å, with a dipole correction. Its k-mesh is 2×2 shifted for structures and 3×3 for energies, which are extrapolated from a Gaussian smearing of 0.2 eV. Each energy had a search for lower electronic states. rev-vdW-DF2's also tested for a magnet, and the other methods have spin only where it found one. Free molecules and solids were relaxed in rev-vdW-DF2 too, in cells and meshes of their own, and each method has one cutoff for them and the slab. Atoms count as bonded within 1.22 times the sum of their covalent radii plus 0.1 Å, and hollows of different stacking aren't told apart. Wavenumbers are with the slab held still, so by the reduced mass the stretch of a bond to one of its atoms is too low, by up to about half where that atom is much the lighter.", "search": "The learned potential PET-MAD relaxed 112 starts, which were made by docking it at random sites. It then tried 96 changes to the lowest. Another learned potential relaxed 144 more starts. DFT relaxed 3 of the proposed structures.", "known_errors": ["Against 9 binding energies of H, O and small molecules on Ru, Rh and Ir, derived from measurements, the mean absolute error was 0.33 eV (29% of the mean size) in rev-vdW-DF2, 0.49 (43%) in r²SCAN+rVV10, 0.33 (29%) in optB88-vdW and 0.29 (25%) in RPBE. In rev-vdW-DF2, all of them were too strong. RPBE's error is mostly that of NH₃ and two alkanes, which it binds too weakly or not at all. In rev-vdW-DF2, 7 differences between them of over 0.2 eV (0.61 on average) were 25% off, and 100% had the right sign. So rev-vdW-DF2 missed our pass mark (0.2 eV and 25%, with differences under 50% off and 85% right in sign). Trends between faces are barely tested. No measured case had a halogen, a precursor or a large ligand, or was on Mo or a compound.", "In all 26 whole reactions that were checked against tabulated enthalpies (of metal halides, carbonyls and RuO₄), all four methods put the way from the gaseous precursor to the film too far uphill, by a mean 1.6 to 1.9 eV a molecule (47% to 57% of the mean size). Their spread doesn't show this error, and how it's shared among the steps is unknown.", "A random 75 early fragments were searched again, about three times as hard and from another seed. In rev-vdW-DF2 that found a state over 0.1 eV lower (3% of a mean formation energy) in 6 of them, by at most 0.8 eV. The larger ones among them had had about 50 to 65 starts on PET-MAD, where later ones have 112."], "first_starts_that_became_something_else_on_PET-MAD": {"Hf(CpH)(NH2)Cl* + Cl*": 9, "HfH(cyclo[CCHCH2CHCH])(NH2)Cl2*": 1, "Hf([CH]1[CH2][CH]2[CH][CH]12)(NH2)Cl2*": 1}, "formation_energy_eV": {"reaction": "Hf(solid) + 5 CH4(g) + 2 HCl(g) + NH3(g) → Hf(CpH)(NH2)Cl2* + 8.5 H2(g)", "rev-vdW-DF2": -2.18, "r²SCAN+rVV10": -2.41, "optB88-vdW": -2.63, "RPBE": 0.77, "range": "3.40 eV, 170% of their mean size (0.45 eV without RPBE)", "signs": "differ, but only by RPBE's"}, "in_rev-vdW-DF2": {"bonded": "Hf to 4 Hf and 1 N; C to 1 Hf; Cl to 1 Hf (×2); N to 1 Hf", "bonds_to_the_slab_Å": {"Hf1–N(s)": [2.23], "Hf1–Hf(s)": [3.12, 3.2, 3.39, 3.44], "C11–Hf(s)": [2.51], "Cl13–Hf(s)": [2.54], "Cl14–Hf(s)": [2.6], "N15–Hf(s)": [2.27]}, "own_bonds_Å": {"Hf1–C2": 2.35, "Hf1–C4": 2.48, "C2–C4": 1.41, "Hf1–C6": 2.52, "C4–C6": 1.41, "C6–C8": 1.53, "Hf1–C11": 2.38, "C2–C11": 1.49, "C8–C11": 1.54, "Hf1–Cl13": 2.64, "Hf1–Cl14": 2.64, "Hf1–N15": 2.21}, "bader_charge_e": -1.06, "bader_charges_e": {"Hf1": 1.98, "C2": -0.23, "C4": -0.13, "C6": -0.22, "C8": 0.05, "C11": -0.48, "Cl13": -0.71, "Cl14": -0.73, "N15": -1.3}, "work_function_eV": {"clean": 2.87, "with_it": 3.44}, "d_band_centre_of_the_bonded_atoms_when_clean_eV": 1.44, "largest_move_of_a_slab_atom_Å": 0.16, "wavenumbers_cm-1": "57 65 77 96 124 134 146 148 167 194 217 228 253 260 293 325 368 423 444 547 585 642 679 698 721 742 794 861 886 896 950 978 1014 1050 1065 1116 1137 1239 1270 1379 1415 1443 1498 2776 2944 2978 3079 3111 3119 3343 3444", "poses_and_their_eV_above_it_on_the_structures_mesh": [["Hf to 4 Hf and 1 N; C to 1 Hf; Cl to 1 Hf (×2); N to 1 Hf", 0.0], ["Hf to 4 Hf and 1 N; C to 1 Hf; Cl to 1 Hf (×2); N to 1 Hf", 0.02], ["Hf to 4 Hf and 1 N; C to 1 Hf; Cl to 1 Hf (×2); N to 1 Hf", 0.08]], "structure_Å": "Hf1 0.00 0.00 2.33; C2 -1.19 1.82 3.22; H3 -0.91 2.82 2.91; C4 -0.77 1.15 4.39; H5 0.02 1.49 5.05; C6 -1.38 -0.12 4.44; H7 -1.22 -0.84 5.24; C8 -2.64 -0.06 3.58; H9 -3.50 0.34 4.18; H10 -2.95 -1.03 3.17; C11 -2.17 0.95 2.51; H12 -3.00 1.50 2.03; Cl13 -0.83 -2.50 2.50; Cl14 2.28 -1.31 2.58; N15 1.48 1.64 2.24; H16 1.31 2.46 2.83; H17 2.45 1.36 2.39; Hf(s) 2.19 -1.24 -0.02; Hf(s) -0.90 -2.27 -0.02; Hf(s) 1.17 1.86 0.00; Hf(s) -1.93 0.82 0.01; N(s) 0.14 -0.21 0.11"}, "run_times": ["a search for a fragment's poses with the learned potential PET-MAD (97 atoms): 912 s on 16 vCPUs (Intel Xeon).", "relaxations with a learned potential, and not DFT (97 atoms): 20 s on one shared H100.", "rev-vdW-DF2 relaxation of a slab, 4 runs (80 to 97 atoms): 41 to 565 s each on 16 vCPUs (AMD EPYC, Intel Xeon).", "rev-vdW-DF2 single point on a slab, with a search for lower electronic states, 3 runs (80 to 97 atoms): 50 to 641 s each on 16 vCPUs (AMD EPYC, Intel Xeon).", "r²SCAN+rVV10 single point on a slab, with a search for lower electronic states, 2 runs (80 to 97 atoms): 185 to 299 s each on 16 vCPUs (AMD EPYC).", "optB88-vdW single point on a slab, with a search for lower electronic states, 2 runs (80 to 97 atoms): 68 to 136 s each on 16 vCPUs (AMD EPYC, Intel Xeon).", "RPBE single point on a slab, with a search for lower electronic states, 2 runs (80 to 97 atoms): 60 to 221 s each on 16 vCPUs (AMD EPYC, Intel Xeon).", "rev-vdW-DF2 force constants of an adsorbate by finite differences in the DFT code, 3 runs (97 atoms): 922 to 2,183 s each on 16 vCPUs (Intel Xeon)."]}